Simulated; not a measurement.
{"formula": "TiPd12Sn3", "space_group": "P4/mmm", "property": "optical response and colour of a metal", "method": {"name": "r²SCAN", "program": "dft", "known_error": "In our tests on 21 metals, its reflectance near 633 nm missed the measured one by 4 percentage points in the median, but by 19 to 28 in copper, TiN and AuAl₂, and in an earlier test by 38 in VN."}, "notes": ["The spectrum is that of independent particles, without local fields or spin–orbit coupling. The free electrons' damping isn't calculated, but taken as 0.1 eV. The transitions between bands are smeared by 0.1 eV, and their lifetimes, which would smooth peaks and dips, are left out.", "A reflectance is a flat surface's at normal incidence, and the colour is that of its mirror reflection in daylight. They and ε are means over polarisations. The film is free-standing and has that mean ε, and the sunlight is AM1.5G. The sphere is far smaller than the wavelength, and a value for a range is a mean over photon energy.", "The lowest plasmon is taken as the first energy at which ε₁ rises through zero with an ε₂ under 2, or under 5 if that zero is sharp."], "values": {"unscreened_plasma_energy_of_free_electrons_eV": 2.35, "least_unscreened_plasma_energy_over_polarisations_eV": 2.03, "polarisation_of_plasmon_and_onset": "across c", "lowest_plasmon_eV": null, "interband_onset_eV": null, "reflectance_percent": {"450 nm": 61, "550 nm": 68, "633 nm": 66, "650 nm": 65}, "permittivity_at_633_nm": {"ε1": -5.4, "ε2": 38}, "interband_ε2": {"0.5 eV": 49, "0.75 eV": 45, "1 eV": 45, "1.25 eV": 53, "1.5 eV": 46, "2 eV": 37, "3 eV": 15, "5 eV": 5.8}, "plasmonic_quality_−ε1/ε2_at_633_nm": 0.14, "colour_CIELAB": {"L*": 85, "a*": -2, "b*": 5, "C*": 5}, "sunlight_absorbed_by_an_opaque_piece_percent": 36, "daylight_through_a_10_nm_film_percent": 14, "width_of_hyperbolic_range_eV": 0.0, "absorption_of_a_small_sphere_in_water_um2_per_um3": {"400 to 700 nm": 12, "700 to 1350 nm": 2.7}, "mean_interband_ε2_from_800_to_2500_nm": 48}, "structure": {"cell": {"a": 3.976, "c": 15.886}, "sites": [["Ti", "1a", 0, 0, 0], ["Pd", "1c", 0.5, 0.5, 0], ["Pd", "1d", 0.5, 0.5, 0.5], ["Pd", "2h", 0.5, 0.5, 0.246], ["Pd", "4i", 0, 0.5, 0.1179], ["Pd", "4i", 0, 0.5, 0.373], ["Sn", "1b", 0, 0, 0.5], ["Sn", "2g", 0, 0, 0.2473]], "relaxed_in": "r²SCAN", "starting_structure": "a calculated one from the Alexandria database"}, "ground_state": {"method": "r²SCAN", "program": "dft", "energy_above_hull_meV_per_atom": 0, "magnetic_order": "none"}, "notes_on_the_results": {"notes": ["The free electrons' plasma energy is 2.35 eV (2.5 across c and 2.0 along c). The plasmon is given for light polarised across c, where the crystal conducts best. That polarisation's ε₁ first rises through zero at 0.29 eV, but with an ε₂ of 63 that is too damped to count as a plasmon. That polarisation has no plasmon up to 24 eV.", "Up to 8 eV, the mean ε₂ of the transitions between bands has local peaks of 52 at 0.6 eV and 53 at 1.2 eV. For light polarised across c, the ε₂ of the transitions between bands is already over 1 at 0.3 eV, the lowest energy that is looked at, so no onset is given.", "The absorption of a small sphere of it in water has no strong, clear peak between 0.5 and 5 eV, but rises to 81 μm² per μm³ by 5 eV. The sphere's plasmon needs ε₁ near −3.5 and a small ε₂."]}, "run_times": {"this_property": ["r²SCAN single point with independent-particle optics (16 atoms, 256 k-points, 128-point k-mesh for the optics, 278 bands, k·p interpolation between the k-points): 3.3 min on 4 vCPUs (AMD EPYC)."]}}